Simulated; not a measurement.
{"property": "adsorption energy", "adsorbate": "N", "adsorbate_name": "nitrogen atom", "adsorbate_formula": "N", "surface": "bare Ni(100)", "series": ["Adsorption of single atoms on bare Ni(100), changing the element", "Adsorption of NHx on bare Ni(100), changing the number of H"], "definition": "The energy of the slab with one adsorbate, less those of the relaxed clean slab and the free adsorbate, so that a negative one means binding. It has no zero-point, thermal or spin–orbit term.", "method": "Plane-wave PAW DFT, with a dipole correction and Gaussian smearing of 0.2 eV, extrapolated to none. r²SCAN+rVV10 relaxed the slabs at a cutoff of 570 eV with a shifted 2×2 mesh, and their energies are single points with a Γ-centred 3×3 mesh. rev-vdW-DF2, vdW-DF2 and RPBE each relaxed the lowest structure and its references again, with no search of its own (so a looser form may be lower in it) and with the slab scaled to its own lattice, at 510 eV (570 for vdW-DF2). The free adsorbate is in a box, at Γ with 0.01 eV of smearing. The DFT code's cutoffs are the middle of a smooth edge, and its single points have its search for lower electronic states. Its runs with the adsorbate are spin-polarised, with a free moment.", "slab": "The slab was cut from the bulk crystal, with 4 atomic layers. The lowest 2 are held at the bulk's places. Its cell has 64 Ni, and one adsorbate on one side, which is 1.04 per nm².", "search": "The learned potential PET-MAD with D3 and another learned potential proposed poses from 128 starts and 8 further moves. DFT took a few steps in 1 trial, and went on to relax 1. The search didn't look for reactions with the surface or for sites beneath it, which may lie lower. Starts were put in contact, so a barrier may lie between the gas and a structure here.", "known_errors": "Against 21 measured energies of atoms, CH₃, CO and NO on late transition metals, most at a higher coverage than ours, r²SCAN+rVV10 failed our check. It missed them by 0.55 eV on average (23% of their mean), always binding too strongly, and changes between like cases by 0.14 eV (38%). The other methods' errors in the energies were 20% in rev-vdW-DF2, 8% in vdW-DF2 and 8% in RPBE. For CO and NO alone r²SCAN+rVV10's error was 51%, and it put CO on another site on 4 of 5 metals where it is measured on top. Against the RPA on its own structures, on Cu, Ru, Mo and TiN, r²SCAN+rVV10 bound molecules more strongly by 0.42 eV on average (44%, in 38 cases), and atoms and radicals by 0.45 eV (12%, in 17). rev-vdW-DF2 did so by 21% and 13%. In 70 random cases, two searches that were at least as thorough as this one differed by over 0.05 eV in five (by up to 1.2 eV, or about 50%), and in a sixth only one of them found a minimum with the molecule whole. So a lower structure is missed in a few per cent or more. In 25 cases, 1.3 to 2 times the area moved the energy by 0.02 eV on average (1%), and 0.19 at most. On ten metallic faces two more held layers moved CO's and O's energies by 0.06 eV on average (2%), and by 0.13 at most.", "adsorption_energy_eV": {"r²SCAN+rVV10": -5.99, "rev-vdW-DF2": -6.32, "vdW-DF2": -5.5, "RPBE": -5.66}, "the_same_from_half_of_N2_eV": {"r²SCAN+rVV10": -1.19, "rev-vdW-DF2": -1.16, "vdW-DF2": -0.38, "RPBE": -0.59}, "in_r²SCAN+rVV10": {"geometry": {"about": "A bond here is a distance within 0.4 Å of the sum of two covalent radii, or 0.3 Å with H.", "binding": "It is bonded to 5 Ni of the surface.", "bonds_to_the_surface": {"adsorbate N to surface Ni": {"ang": [1.82, 1.82, 1.82, 1.82, 2.25], "bond_index_ICOBI": [0.47, 0.47, 0.47, 0.47, 0.2]}}, "height_of_its_lowest_N_over_the_outermost_Ni_ang": 0.52, "largest_move_in_the_slab_but_for_H_ang": {"Ni": 0.09}, "shortest_distance_to_its_periodic_images_ang": 9.8}, "parts_of_the_energy_eV": {"straining_the_slab": 0.13, "joining_the_two_in_those_shapes": -6.12}, "rVV10's_term_within_the_whole_eV": -0.13, "bader_charges_e": {"net_on_the_adsorbate's_atoms": -1.05, "at_its_closest_bonds_before_and_after": {"surface Ni": [-0.01, 0.21]}}, "work_function_clean_and_covered_eV": [5.03, 5.09], "d_band_centre_of_the_clean_site_from_the_fermi_level_eV": {"Ni": -1.71}, "moments_muB": {"free_adsorbate": 3.0, "clean_slab": 48.78, "slab_with_the_adsorbate": 47.58, "of_which_on_the_adsorbate_by_hirshfeld": 0.09, "sum_of_the_slab's_atoms'_sizes_clean_and_covered": [48.8, 47.5]}, "vibrations": {"about": "Harmonic and unscaled. The slab is fixed but for atoms bonded to the adsorbate (unless 6.5 or more times as heavy as their partner), so some modes are partly the slab's. The zero-point change is with all of it fixed. The adsorbed list has only modes with over 12% of their kinetic energy on the adsorbate. Modes against the surface are rough, and those under 100 cm⁻¹ aren't listed.", "adsorbed_per_cm": [588, 585], "change_of_zero_point_energy_on_adsorption_eV": 0.09}, "structure": {"about": "In Å, from the slab's nearest atom, with z along the outward normal.", "cell_ang": [[9.801, 0.0, 0.0], [0.0, 9.801, 0.0], [0.0, 0.0, 22.0]], "adsorbate": ["N 1.25 1.25 0.46"], "nearest_atoms_of_the_slab": ["Ni 0.00 0.00 0.00", "Ni 2.49 2.49 0.00", "Ni 0.00 2.49 0.00", "Ni 2.49 0.00 0.00", "Ni 1.25 1.25 -1.79", "Ni -1.22 1.25 -1.76", "Ni 1.25 3.71 -1.76", "Ni 3.71 1.25 -1.76", "Ni 1.25 -1.22 -1.76", "Ni 2.46 4.93 -0.08"]}}, "as_the_other_functionals_relaxed_it": {"rev-vdW-DF2": {"lattice_longer_by_percent": 0.9, "bond_from_its_N_to_Ni_ang": 1.82}, "vdW-DF2": {"lattice_longer_by_percent": 4.4, "bond_from_its_N_to_Ni_ang": 1.88}, "RPBE": {"lattice_longer_by_percent": 2.5, "bond_from_its_N_to_Ni_ang": 1.85}}, "orbital_levels_from_the_vacuum_eV": {"about": "An empty level within 1.2 eV of the vacuum is left out.", "r²SCAN+rVV10": {"free_adsorbate": {"highest_filled": -8.85, "lowest_empty": -3.11}}}, "runs_below": "They are those on the slab with its adsorbate, and any that ran out of memory. The references' had like inputs, and are left out with their warnings. The first steps were stopped after six on purpose, which the DFT code can call a failure.", "run_times": ["relaxations with a learned potential, and not DFT (65 atoms): 5 s on one shared H100.", "search for poses with the learned potential PET-MAD-S 1.6.0 and D3 (65 atoms): 304 s on 16 vCPUs (AMD EPYC).", "r²SCAN+rVV10 first steps from several poses in the DFT code (65 atoms): 898 s on 8 vCPUs (Intel Xeon).", "run in the DFT code that needed more memory: 1,308 s on 8 vCPUs (Intel Xeon).", "r²SCAN+rVV10 forces at displaced structures, for vibrations, in the DFT code (65 atoms): 6,880 s on 16 vCPUs (AMD EPYC).", "r²SCAN+rVV10 single point (65 atoms): 1,200 s on 16 vCPUs (AMD EPYC).", "rev-vdW-DF2 relaxation (65 atoms): 253 s on 8 vCPUs (Intel Xeon).", "rev-vdW-DF2 single point (65 atoms): 321 s on 16 vCPUs (Intel Xeon).", "vdW-DF2 relaxation (65 atoms): 323 s on 8 vCPUs (Intel Xeon).", "vdW-DF2 single point (65 atoms): 256 s on 16 vCPUs (Intel Xeon).", "RPBE relaxation (65 atoms): 194 s on 8 vCPUs (Intel Xeon).", "RPBE single point (65 atoms): 212 s on 16 vCPUs (Intel Xeon)."]}